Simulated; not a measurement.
{"formula": "ScAlN2", "space_group": "Pmc2_1", "property": "point defect", "of": {"defect": "Sc vacancy"}, "method": {"name": "r²SCAN supercell at one k-point, searched from several starting structures in PBEsol, corrected for its size, and set against HSE06's band edges", "program": "VASP 6.6.1, with our DFT code for the band edges and the permittivity, and pydefect 0.10.1 for the correction", "known_error": "This sort of defect wasn't checked systematically, but donors' levels deeper than 0.1 eV were 0.4 eV from measured ones on average, and anion vacancies' 0.6 eV; formation energies were 0.5 eV off for Schottky and Frenkel pairs, nearly all in halides, and a like calculation of neutral oxygen vacancies was 0.8 eV off."}, "notes": ["Charges from +3 to −3 were calculated, in a supercell of 64 atoms whose images lie 9.9 Å apart. There, at one mean-value k-point, away from Γ, VASP relaxed 47 defect structures with PBEsol, and then, with r²SCAN, the best at each charge that the defect held. A relaxation stops, often at its first step in the second functional, once it is predicted to gain under 4 meV more in the first or 8 meV in the second, and that gain is counted. One that runs out of steps may have up to 50 meV left. The size correction (after Kumagai and Oba) uses a static permittivity of 9.8 to 15.4 by axis.", "At a charge of −1 or above, the vacancy's holes can bond the anions around it in many ways. So further starting structures brought those anions together, or moved one towards the empty site. The most promising new structures, if any, were also relaxed in r²SCAN, and count where it finds them clearly lower. A still lower one isn't ruled out.", "The remaining notes are on the crystal's structure and ground state.", "The gap in r²SCAN is typically 20 to 30% too narrow, by our tests."], "caution": "Some of these results are doubtful; see the notes after them.", "values": {"host_band_gap_eV": 4.22, "stable_charges": null, "transition_levels": [{"charges": "+3/+2", "above_valence_band_eV": 0.86, "below_conduction_band_eV": 3.36}, {"charges": "+2/+1", "above_valence_band_eV": null, "below_conduction_band_eV": null}, {"charges": "+1/-1", "above_valence_band_eV": null, "below_conduction_band_eV": null}, {"charges": "-1/-2", "above_valence_band_eV": 1.65, "below_conduction_band_eV": 2.57}, {"charges": "-2/-3", "above_valence_band_eV": 2.07, "below_conduction_band_eV": 2.16}], "formation_energy_with_fermi_level_at_valence_band_top_eV": {"+3": 2.62, "+2": 3.48, "+1": null, "0": 6.42, "-1": 7.79, "-2": 9.44, "-3": 11.51}, "formation_energy_with_fermi_level_in_mid_gap_eV": 5.17, "growth_for_these_energies": {"favours_the_defect": "most", "chemical_potentials_from_elements_at_0_K_eV": {"Sc": -3.33}, "in_equilibrium_with": ["the phases into which the crystal would decompose, in its place", "N₂ gas at 1000 K and 1 bar", "solid ScN from the Materials Project"]}, "opposite_growth": {"chemical_potentials_from_elements_at_0_K_eV": {"Sc": -1.3}, "in_equilibrium_with": ["the phases into which the crystal would decompose, in its place", "solid AlN from the Materials Project", "solid ScN from the Materials Project", "solid ScAl₃ from the Materials Project"], "adds_to_formation_energy_eV": 2.03}, "unpaired_electrons": {"+3": 0, "+2": 1, "+1": 0, "-1": 2, "-2": 1, "-3": 0}, "capture_of_a_carrier": {"charge_before": -2, "captures": "electron", "zero_phonon_line_eV": 2.16, "relaxation_energy_eV": 0.47, "mean_phonon_energy_meV": 73, "huang_rhys_factor": 6.5, "classical_barrier_to_nonradiative_capture_eV": 1.51, "emission_peak_if_radiative_eV": 1.69, "emission_width_at_300_K_eV": 0.46}}, "structure": {"cell": {"a": 3.323, "b": 5.904, "c": 4.952}, "sites": [["Sc", "2a", 0, 0.1755, 0], ["Al", "2b", 0.5, 0.3403, 0.4814], ["N", "2a", 0, 0.1831, 0.5643], ["N", "2b", 0.5, 0.3594, 0.1015]], "relaxed_in": "r²SCAN", "starting_structure": "an ordered model of a disordered alloy, made by putting other elements into a structure from the Materials Project or the Crystallography Open Database and relaxing it with the learned potential PET-OMat"}, "ground_state": {"method": "r²SCAN", "program": "our DFT code", "energy_above_hull_meV_per_atom": 197, "magnetic_order": "none"}, "notes_on_the_results": {"notes": ["Aligned by the mean electrostatic potential, HSE06's valence-band top lies 0.62 eV below r²SCAN's, and its conduction-band bottom 0.20 eV above r²SCAN's, whose gap is 3.41 eV with the supercell's settings. Unless it is said below, a deep level stays put while those edges move, so its depth changes by that edge's shift.", "At a charge of −3, its 4 nearest N (at first 2.05 to 2.16 Å away) move by 0.1 to 0.3 Å outwards. At a charge of −2, with one unpaired electron and 81% of the atoms' spin on two N, its 4 nearest N (at first 2.05 to 2.16 Å away) move by up to 0.3 Å outwards. At a charge of −1, with two unpaired electrons and 76% of the atoms' spin on three N, its 4 nearest N (at first 2.05 to 2.16 Å away) move about 0.1 Å outwards. At a charge of +2, with one unpaired electron and 57% of the atoms' spin on one N, one N atom nearby moves 1.5 Å towards the site, and then has 1 N at 1.18 Å. At a charge of +3, one N atom nearby moves 1.8 Å, into the empty site, and then has 1 N at 1.14 Å.", "At a charge of +1 it or the atoms near it can rearrange, but the best such structure that was found misses being stable by 0.29 eV where it comes nearest: one N atom nearby moves 1.1 Å, and then has 1 N at 1.30 Å, while one other N atom moves 1.1 Å.", "These energies put the crystal 197 meV per atom above its competing phases of other formulas, so it is taken as level with them, which narrows the chemical potentials' range or fixes them.", "At a charge of −2 the defect can capture an electron from the conduction-band bottom, which frees 2.16 eV. The atoms then move, by 0.9 amu^½ Å in mass-weighted distance, and give 0.47 eV to phonons, so the emission peaks at 1.69 eV. Of that relaxation, 0.21 eV is the correction for the cell's size, mostly for the ions' polarisation beyond it. The motion and its forces are only those within the cell. By the forces that set off that motion, the phonons' mean energy is 73 meV, and so the Huang–Rhys factor is 6.5. That makes the band 0.44 eV wide at half its height in the cold, and 0.46 eV at 300 K. The two states' parabolas cross 1.5 eV up, which is the classical barrier to capture without light. Any error in HSE06's gap passes into these energies. Stiff modes rule the phonons' mean energy, so the Huang–Rhys factor is a lower bound. In our tests in GaN, this method's emission peaks were 0.15 to 0.9 eV too low.", "The closed shell at a charge of +1 came out unstable beside a stable open one, from whose structure it wasn't started. So a lower form or spin of it may have been missed, and its energy and levels aren't settled. With the Fermi level at the valence-band top, Al on Sc's site and a distant vacancy of Al together cost 0.6 eV less, so there this vacancy may turn into such a pair.", "These numbers aren't settled, and are only for information. The charges that came out stable are +3, +2, −1, −2 and −3. With the Fermi level at the valence-band top, the formation energy came out at 5.21 eV at a charge of +1. Counted from the valence-band top, the runs put the level (+2/−1) at 1.44 eV.", "N₂ is taken as no richer than at 1000 K and 1 bar, and all else is at 0 K. With the Fermi level less than 0.39 eV below the conduction-band bottom its energy is below zero, so it would form until it had pushed the Fermi level back. No growth is in equilibrium with so unstable a crystal. Its own atoms' chemical potentials are on average 0.20 eV higher than those that are used, and one element's may be many times that, which would shift the formation energies, but not the levels.", "The size correction reaches 2.2 eV, so the energy at a charge of −3 is less sure. Each charge's spin was chosen at a k-point that splits degenerate levels, and in PBEsol unless another came close there, so a higher one may be the true one. Only the nearest neighbours are listed, so longer bonds may be left out. HSE06 often makes so wide a gap too narrow, by a few tenths of an eV or, in the widest, by over 2 eV, so levels may lie further from one edge or both than is given, and one just inside the true gap may be missed. The edges' error also passes into the formation energies of charged states, and of those with a shallow or localised carrier.", "The remaining notes are on the crystal's structure and ground state.", "Another structure of this formula, one from the Materials Project in space group Pna2_1, lies 20 meV per atom below the crystal."]}, "run_times": {"this_property": ["Our DFT code, r²SCAN single point (8 atoms, 90 k-points): 6 s on 4 vCPUs (Intel Xeon).", "Our DFT code, HSE06 single point with band energies (8 atoms, 64 k-points, bands at 2 k-points): 16 s on 16 vCPUs (AMD EPYC).", "Our DFT code, r²SCAN single point with band energies (8 atoms, 250 k-points, bands at 4 k-points): 10 s on 4 vCPUs (Intel Xeon).", "Our DFT code, r²SCAN DFPT Γ-point phonons, permittivity and Born charges with their ground state (8 atoms, 90 k-points, further k-points of its own for the field's response): 10 s on 16 vCPUs (AMD EPYC).", "pydefect, finite-size charge corrections, 64 runs: 2 to 3 s each on 4 vCPUs (Intel Xeon), summing to 2.3 min.", "Its runs, timed or not, include those on the perfect crystal, and any on an element, but not those behind its hull of competing phases."]}}